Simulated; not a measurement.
{"formula": "YV6Sn4", "space_group": "R-3m", "property": "magnetic moments under pressure", "method": {"name": "r²SCAN, from cells of slightly less and more volume with the shape and atoms relaxed, at 0 K", "program": "dft", "known_error": "In our tests of r²SCAN on three strongly magnetic metals, the net moment's fall with pressure was within 12% of the measured one in two of them, but three times too small in YFe₂, and in 29 crystals whose d ln m/d ln V was 1 or more, another meta-GGA found no magnetic order in half, and typically differed by a factor of two in the rest."}, "notes": ["r²SCAN can give V, Cr or Mn moments that are too large, or that the real metal lacks, and may then make it far too soft. In one test, on ten metals in which a third or more of the atoms were of those elements and had at least 1 μB, three bulk moduli were 24 to 43% below the measured ones, and the rest within 18%.", "The values leave out spin–orbit coupling.", "The remaining notes are on the crystal's structure and ground state.", "r²SCAN can give a metal moments that are too large, or that the real one lacks, and can choose the wrong order."], "caution": "Some of these results are doubtful; see the notes after them.", "structure": {"cell": {"a": 5.574, "c": 22.106}, "sites": [["Y", "3a", 0, 0, 0], ["V", "18h", 0.1514, 0.8486, 0.4393], ["Sn", "6c", 0, 0, 0.1315], ["Sn", "6c", 0, 0, 0.3292]], "relaxed_in": "r²SCAN", "starting_structure": "a calculated one from the Open Quantum Materials Database"}, "values": {"log_moment_slope_with_log_volume": 3.36, "hydrostatic_bulk_modulus_GPa": 108}, "ground_state": {"method": "r²SCAN", "program": "dft", "energy_above_hull_meV_per_atom": 35, "magnetic_order": "antiferromagnetic", "kind_of_order_is_decided_in_this_method": false}, "notes_on_the_results": {"notes": ["With 2% less and more volume (steps of 0.02 in ln V), and the shape and atoms relaxed, in the same magnetic order, the pressure changes by +2.26 and −2.05 GPa, which is a bulk modulus of 108 GPa. Each 1% of volume changes a by 0.36% and c by 0.27%.", "The integral of the spin density's size, which is 0.68 μB per atom, changes by −6.92% when squeezed and by +6.54% when stretched, so d ln m/d ln V is 3.36.", "Its elastic constants didn't settle whether the structure is mechanically stable, and these results are for it with its symmetry kept.", "The remaining notes are on the crystal's structure and ground state.", "The magnetic order is undecided, since the lowest states are too close to rank with confidence.", "In its magnetic order, a distortion strains the crystal by up to 1.0% and shifts atoms by up to 0.08 Å, which is averaged out in the structure that is given."]}, "run_times": {"this_property": ["r²SCAN relaxation in a fixed cell, 7 runs (11 atoms, 450 k-points, spin-polarised): from 82 s (2 steps) to 3.9 min (4 steps) on 16 vCPUs (AMD EPYC), summing to 19 min."]}}